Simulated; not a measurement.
{"formula": "YbPdSb", "space_group": "Pnma", "property": "optical response and colour of a metal", "method": {"name": "r²SCAN", "program": "dft", "known_error": "In our tests on 21 metals, its reflectance near 633 nm missed the measured one by 4 percentage points in the median, but by 19 to 28 in copper, TiN and AuAl₂, and in an earlier test by 38 in VN."}, "notes": ["The spectrum is that of independent particles, without local fields or spin–orbit coupling. The free electrons' damping isn't calculated, but taken as 0.1 eV. The transitions between bands are smeared by 0.1 eV, and their lifetimes, which would smooth peaks and dips, are left out.", "A reflectance is a flat surface's at normal incidence, and the colour is that of its mirror reflection in daylight. They and ε are means over polarisations. The film is free-standing and has that mean ε, and the sunlight is AM1.5G. The sphere is far smaller than the wavelength, and a value for a range is a mean over photon energy. The dip is the lowest clear local minimum from 390 to 750 nm, and its place is only rough.", "Correlation, which makes the electrons of a narrow f band heavier, is left out, so the real plasma energies are probably lower. r²SCAN misplaces the f levels of Yb, so the transitions from or to them are unreliable.", "The lowest plasmon is taken as the first energy at which ε₁ rises through zero with an ε₂ under 2, or under 5 if that zero is sharp. The strongest peak of energy loss can lie far higher. Over 8 eV ε₁ often grazes zero, so the plasmon can be many eV wide, and another zero could have counted. Its energy hasn't been tested against measurement.", "The remaining notes are on the crystal's structure and ground state.", "r²SCAN binds trivalent Yb too weakly, by about 0.6 eV for each Yb atom beyond its usual error, and divalent YbCl₂ by 0.4, in our tests against measurement. It also puts Yb's filled 4f levels too high, which narrows the gap of a compound of divalent Yb or closes it."], "caution": "The crystal's structure or ground state is in some doubt; see the notes after the results.", "structure": {"cell": {"a": 7.281, "b": 4.607, "c": 7.889}, "sites": [["Yb", "4c", 0.0035, 0.25, 0.2067], ["Pd", "4c", 0.3141, 0.25, 0.9217], ["Sb", "4c", 0.2075, 0.25, 0.5944]], "relaxed_in": "r²SCAN", "starting_structure": "a calculated one from the Materials Project"}, "values": {"unscreened_plasma_energy_of_free_electrons_eV": 2.84, "least_unscreened_plasma_energy_over_polarisations_eV": 2.42, "polarisation_of_plasmon_and_onset": "along b", "lowest_plasmon_eV": 13.62, "interband_onset_eV": null, "reflectance_percent": {"450 nm": 41, "550 nm": 37, "633 nm": 35, "650 nm": 36}, "permittivity_at_633_nm": {"ε1": 4.9, "ε2": 9.7}, "dip_in_reflectance": {"wavelength_nm": 600, "reflectance_percent": 33}, "interband_ε2": {"0.5 eV": 44, "0.75 eV": 33, "1 eV": 12, "1.25 eV": 9.0, "1.5 eV": 8.4, "2 eV": 9.0, "3 eV": 12, "5 eV": 7.7}, "colour_CIELAB": {"L*": 67, "a*": -2, "b*": -5, "C*": 6}, "sunlight_absorbed_by_an_opaque_piece_percent": 56, "daylight_through_a_10_nm_film_percent": 38, "width_of_hyperbolic_range_eV": 0.0, "absorption_of_a_small_sphere_in_water_um2_per_um3": {"400 to 700 nm": 14, "700 to 1350 nm": 10}, "mean_interband_ε2_from_800_to_2500_nm": 20}, "ground_state": {"method": "r²SCAN", "program": "dft", "energy_above_hull_meV_per_atom": 0, "magnetic_order": "none"}, "notes_on_the_results": {"notes": ["The free electrons' plasma energy is 2.84 eV (2.4 along a, 3.5 along b and 2.5 along c). The plasmon is given for light polarised along b, where the crystal conducts best. That polarisation's ε₁ first rises through zero at 1.47 eV, but with an ε₂ of 8.6 that is too damped to count as a plasmon. The lowest zero that is sharp, or has little loss, is the plasmon at 13.62 eV.", "Up to 8 eV, the mean ε₂ of the transitions between bands has a local peak of 12 at 2.8 eV. For light polarised along b, the ε₂ of the transitions between bands is already over 1 at 0.3 eV, the lowest energy that is looked at, so no onset is given. A clear window, in which it stays under 1 just above the plasmon, is looked for only where the plasmon lies under 5 eV.", "At 633 nm, by axis, ε is 5.6 + 14i along a, 4.4 + 7.1i along b and 4.8 + 8.1i along c. Depending on the polarisation, it reflects 43% along a, 30% along b and 32% along c, a contrast of 13 points.", "Between 0.5 and 5 eV, a small sphere of it in water absorbs with its most prominent peak at 1.96 eV, where its cross-section for each volume is 12 μm² per μm³ and ε is 4.4 + 7.1i for the polarisation that absorbs most. By 5 eV that cross-section has risen further, to 61. The sphere's plasmon needs ε₁ near −3.5 and a small ε₂.", "From 5.30 eV to 5.91 eV, ε₁ is negative for one polarisation and positive for another, and that is the widest of several such stretches. But to count as hyperbolic it has to be larger in size than ε₂ in both, and no such range is 0.05 eV wide. Within that stretch it comes nearest at 5.48 eV, where ε is 0.65 + 6.1i along a, −0.79 + 6.4i along b and 0.09 + 6.4i along c.", "The remaining notes are on the crystal's structure and ground state.", "Spin–orbit coupling takes the ground state's density of states at the Fermi level from 0.91 to 2.66 per eV per atom. So large a change may come from a sharp peak, and is then unreliable."]}, "run_times": {"this_property": ["r²SCAN single point with independent-particle optics (12 atoms, 224 k-points, 112-point k-mesh for the optics, 231 bands, k·p interpolation between the k-points): 3.3 min on 4 vCPUs (AMD EPYC)."]}}